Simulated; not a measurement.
{"formula": "RbLiHgBr4", "space_group": "P2_1/m", "property": "effective masses", "method": {"name": "r²SCAN+rVV10 without spin–orbit coupling or phonons, as the bare bands' conductivity masses, averaged over each edge's carriers at 300 K", "program": "The DFT code and BoltzTraP2 26.3.1", "known_error": "In our tests against HSE06 with spin–orbit coupling, r²SCAN's mean masses were 8% off for the electrons of 12 semiconductors and 13% off for the holes of nine, which were mostly too light."}, "notes": ["A carrier's mass is the harmonic mean over directions.", "The distance to the next band is the least at one k-point, among the states within 0.1 eV of the edge.", "Spin–orbit coupling on its heavy atoms can change the masses markedly.", "The remaining notes are on the crystal's structure and ground state.", "The gap of a halide in r²SCAN+rVV10 is typically 25 to 35% too narrow, by our tests."], "structure": {"cell": {"a": 6.491, "b": 7.392, "c": 9.095, "beta": 102.82}, "sites": [["Rb", "2e", 0.2175, 0.25, 0.0644], ["Li", "2e", 0.3389, 0.25, 0.6867], ["Hg", "2e", 0.8167, 0.25, 0.6094], ["Br", "2e", 0.4488, 0.25, 0.4399], ["Br", "2e", 0.6586, 0.25, 0.8931], ["Br", "4f", 0.0942, -0.0063, 0.7171]], "relaxed_in": "r²SCAN+rVV10", "starting_structure": "a calculated one from the Alexandria database"}, "values": {"electron_mass_mₑ": 0.58, "electron_masses_by_direction_mₑ": {"along b": 0.42, "along [101]": 0.61, "at 19° from [10−1]": 0.89}, "electron_density_of_states_mass_mₑ": 0.57, "effective_density_of_conduction_states_at_300_K_per_cm3": 1.1e+19, "conduction_bottom_at": "Γ", "distance_to_the_next_conduction_band_eV": 0.52, "hole_mass_mₑ": 1.3, "hole_masses_by_direction_mₑ": {"along b": 0.46, "at 4° from the normal to the bc plane": 5.4, "at 4° from c": 27}, "hole_density_of_states_mass_mₑ": 3.0, "effective_density_of_valence_states_at_300_K_per_cm3": 1.3e+20, "valence_top_at": "Γ", "distance_to_the_next_valence_band_eV": 0.0}, "ground_state": {"method": "r²SCAN+rVV10", "program": "dft", "energy_above_hull_meV_per_atom": 40, "magnetic_order": "none"}, "run_times": {"this_property": ["r²SCAN+rVV10 single point with band energies, 6 runs (14 atoms, 24 k-points): from 7 s (bands at 85 k-points) to 31 s (bands at 320 k-points) on 16 vCPUs, summing to 1.7 min.", "BoltzTraP2, band interpolation and Boltzmann transport (14 atoms, 7 bands, 538 irreducible k-points): 17 s on 4 vCPUs (Intel Xeon).", "Together these used 29 vCPU-minutes."]}}